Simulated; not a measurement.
{"title": "Diffusion of Sn through Ni₃Si, by Ni vacancies", "series": ["Guests in Ni₃Si, on the Ni site", "Sn in silicides, on a metal's site"], "method": "Plane-wave PAW DFT in our DFT code, in a neutral periodic cell of the ideal crystal, of fixed size, at 0 K, with no zero-point energy or spin–orbit coupling. The learned potential PET-MAD-S 1.6 proposed starting structures, and gives none of the values. r²SCAN relaxed them with quicker settings: a 2×2×2 k-mesh, a smearing of 0.2 eV, coarser grids, larger cores for a host's late metals, and plane waves that fade out around 390 eV. r²SCAN's energies are single points at those structures, on a 7×7×7 mesh (interpolated from a coarser one) with that cutoff at 510 eV and a search for lower electronic and magnetic states, and are extrapolated from a smearing of 0.1 eV to none. PBEsol, RPBE and optB86b-vdW gave single points on the coarse mesh, with spin only where r²SCAN has moments and with those structures stretched to each one's own lattice, and take r²SCAN's correction for the mesh.", "search": "The potential found 10 forms and tried 56 paths between them. r²SCAN then made 10 relaxations, screened the saddles that could matter by single points, and made 8 climbing-image elastic bands, from bent starts. No saddle's vibrations were calculated. The search allows one vacancy, within 4.5 Å of the guest, and at most one host atom on a wrong site, so it leaves out clusters of vacancies. This is diffusion through the perfect lattice, while in a real film grain boundaries are often much faster.", "definitions": "The migration barrier is the highest saddle of the lowest path found on which the guest can travel without end, over the defect's lowest form. The pair has to travel as a whole, so the vacancy must also get round the guest, or leave it and come back. A binding energy is positive where the two attract. The activation energies are the highest saddle over the lone guest on its site, with and without the cost of making the vacancy, and hold at low temperature while few guests are paired. But where a vacancy costs less than the binding energy, most guests on these sites are paired in equilibrium, so the one with equilibrium vacancies counts from the pair, and equals the migration barrier. Clusters aren't allowed for. A guest that prefers another sort of site has to pay that difference too. A removed host atom goes to a reservoir at either of two limits. Each is where the host meets that pure element (face-centred cubic Ni; diamond-cubic Si) or, if that comes first, where the other element's vacancies cost nothing. Each method has its own limits, which are named as in r²SCAN. These are outer bounds, which ignore antisites, the host's other compounds and any that the guest would form. A relaxation volume is by how much the defect would swell a free crystal, and directions are on the conventional cell's three axes.", "known_errors": "Against measurements, the main method's activation energies with equilibrium vacancies, taken at a pure element's chemical potential or midway between the two and not at these records' narrower limits, were 51% off on average (2.25 eV, and at worst 101% too high, for Mo in MoSi₂) for 10 cases in TiC, ZrC, NbC, NiAl, MoSi₂, TiSi₂, CoSi₂ and TiN, and 9 were too high. That misses our mark for the values. The other functionals erred alike. The cell's size and the search's limits explain a part. The rest, which wasn't tested, is probably that real samples are off stoichiometry, and diffuse by clusters of defects or along boundaries. So diffusion in a real film may be many decades faster. The barrier wasn't checked apart from the other terms. In tests, a final mesh 1.6 times as dense moved 9 barriers by 0.01 eV on average (0.4% of their size, and 0.03 eV at most), and 21 vacancies' formation energies by 0.03 eV on average (1.4% of their size, and 0.13 eV at most). Cells of twice the size moved 14 barriers by 0.09 eV on average (3.0% of their size, and 0.39 eV at most), and 12 vacancies' formation energies by 0.07 eV on average (2.3% of their size, and 0.29 eV at most). VASP in our DFT code's place moved 7 barriers by 0.01 eV on average (0.3% of their size, and 0.02 eV at most), and 4 vacancies' formation energies by 0.01 eV on average (0.3% of their size, and 0.02 eV at most). The search can miss a lower path or form. Of 53 routes that a test searched again, twice as hard and with other potentials, 4 ended with a saddle or a resting form over 0.1 eV lower, and 2 with one that much higher, by up to 23% of the barrier. Binding energies are less sure in proportion. The denser mesh moved 7 of them by 0.03 eV on average (9% of their size, and 0.06 eV at most), and the larger cells moved 10 by 0.04 eV (10%, and 0.14 eV at most).", "doubts": ["Some of these results are doubtful; see the notes after them."], "host": {"name": "Ni₃Si", "structure": "Cu₃Au type", "space_group": "Pm-3m (221)", "r²SCAN lattice constants, Å": [3.464, 3.464, 3.464], "r²SCAN bulk modulus, GPa": 240, "supercell": "108 sites, at least 10.39 Å from their images", "formation energy, eV per atom": {"r²SCAN": -0.43, "PBEsol": -0.53, "RPBE": -0.43, "optB86b-vdW": -0.45}, "r²SCAN mean Bader charges, e": {"Ni": -0.16, "Si": 0.47}, "r²SCAN chemical potentials, in eV from the pure elements'": {"Ni-rich": {"Ni": 0.0, "Si": -1.74}, "Si-rich": {"Ni": -0.58, "Si": 0.0}}}, "values": {"migration barrier, eV": {"r²SCAN": 1.44, "PBEsol": 1.36, "RPBE": 1.16, "optB86b-vdW": 1.24}, "vacancy's formation energy, eV": {"against pure Ni": {"r²SCAN": 1.57, "PBEsol": 1.7, "RPBE": 1.43, "optB86b-vdW": 1.56}, "Ni-rich": {"r²SCAN": 1.57, "PBEsol": 1.7, "RPBE": 1.43, "optB86b-vdW": 1.56}, "Si-rich": {"r²SCAN": 0.99, "PBEsol": 1.0, "RPBE": 0.86, "optB86b-vdW": 0.96}}, "activation energy with equilibrium vacancies, eV": {"Ni-rich": {"PBEsol": 2.42, "RPBE": 1.97, "optB86b-vdW": 2.17}, "Si-rich": {"PBEsol": 1.72, "RPBE": 1.4, "optB86b-vdW": 1.57}}, "r²SCAN binding energy of a pair 4.24 Å apart, partly with the quicker settings, eV": 0.03, "the path's highest hop that moves the guest": {"note": "Only converged hops that the travel needs count here, and not any that merely lead to its start, so the printed path can have a higher one.", "in which": "the guest moves 2.0 Å", "its top over the lowest pair, eV": {"r²SCAN": 0.75, "PBEsol": 0.62, "RPBE": 0.56, "optB86b-vdW": 0.57}}, "directions": "That barrier is for travel in all three dimensions."}, "rates": {"about": "Each is log₁₀ of a rate in s⁻¹, as ν exp(−E/kT) with that functional's energy. ν is 4.4 THz, the frequency in a sine-shaped well of the limiting hop's r²SCAN height, length and mass. That leaves out the entropy and the number of equivalent hops, which can add two or more decades, and an error of 0.1 eV is 0.75 decades at 400 °C.", "one pair's passages over the highest saddle": {"100 °C": {"r²SCAN": -6.8, "PBEsol": -5.8, "RPBE": -3.0, "optB86b-vdW": -4.1}, "400 °C": {"r²SCAN": 1.9, "PBEsol": 2.4, "RPBE": 4.0, "optB86b-vdW": 3.4}, "800 °C": {"r²SCAN": 5.9, "PBEsol": 6.2, "RPBE": 7.2, "optB86b-vdW": 6.8}}}, "the lowest form, in r²SCAN": {"form": "The guest is on a site of Si, 0.14 Å from its centre. Empty or shared site: Ni (2.4 Å from the guest). An atom of Si (2.6 Å from the guest) stands on a site of Ni.", "guest's nearest atoms' distances, Å": {"Ni": [2.45, 2.48, 2.49, 2.49, 2.5, 2.52, 2.52, 2.57, 2.6, 2.61], "Si": [2.64]}, "guest's Bader charge, e": 0.63, "guest's Bader volume, Å³": 14.3, "guest's moment, μB": 0.0, "relaxation volume, Å³": 7.5}, "the highest saddle, in r²SCAN": {"on a hop in which": "an atom of Ni moves 2.33 Å", "that atom's nearest atoms' distances, Å": {"Si": [2.19, 2.19], "Ni": [2.4, 2.41, 2.51, 2.58], "Sn": [2.68]}, "guest's nearest atoms' distances, Å": {"Ni": [2.46, 2.46, 2.51, 2.51, 2.56, 2.56, 2.63, 2.68], "Si": [2.64, 2.64, 2.76, 2.76]}, "guest's Bader charge, e": 0.5, "guest's Bader volume, Å³": 14.5, "guest's moment, μB": 0.0, "relaxation volume, Å³": 10.1}, "path": {"about": "Energies here are r²SCAN's with the quicker settings, over form A, which is the lowest with the final ones. These hops can be repeated without end, and each round advances the guest by 2.45 Å along [1 0 -1] on average.", "forms": {"A": {"energy, eV": 0.0, "form": "The guest is on a site of Si, 0.14 Å from its centre. Empty or shared site: Ni (2.4 Å from the guest). An atom of Si (2.6 Å from the guest) stands on a site of Ni."}, "B": {"energy, eV": 0.15, "form": "The guest is on a site of Si, 0.21 Å from its centre. Empty or shared site: Ni (2.3 Å from the guest). An atom of Si (2.7 Å from the guest) stands on a site of Ni."}, "C": {"energy, eV": 0.44, "form": "The guest is on a site of Ni, 0.34 Å from its centre. Empty or shared site: Si (2.1 Å from the guest). An atom of Si (3.1 Å from the guest) stands on a site of Ni."}, "D": {"energy, eV": 0.75, "form": "The guest is on a site of Ni, 0.03 Å from its centre. Empty site: Ni (3.5 Å from the guest)."}, "E": {"energy, eV": 0.18, "form": "The guest is on a site of Ni, 0.23 Å from its centre. Empty site: Ni (2.2 Å from the guest)."}, "F": {"energy, eV": 0.64, "form": "The guest is on a site of Ni, 0.05 Å from its centre. Empty site: Ni (3.4 Å from the guest)."}}, "hops": [{"from": "B", "to": "C", "in which": "the guest moves 1.97 Å", "top, eV": 0.98}, {"from": "C", "to": "D", "in which": "an atom of Si moves 2.3 Å", "top, eV": 1.37}, {"from": "D", "to": "E", "in which": "an atom of Ni moves 2.24 Å", "top, eV": 1.44}, {"from": "E", "to": "F", "in which": "an atom of Ni moves 2.33 Å", "top, eV": 1.47}, {"from": "F", "to": "E", "in which": "an atom of Ni moves 2.33 Å", "top, eV": 1.47}, {"from": "E", "to": "E", "in which": "the guest moves 2.0 Å", "top, eV": 0.76}, {"from": "E", "to": "D", "in which": "an atom of Ni moves 2.24 Å", "top, eV": 1.44}, {"from": "D", "to": "C", "in which": "an atom of Si moves 2.3 Å", "top, eV": 1.37}, {"from": "C", "to": "B", "in which": "the guest moves 1.97 Å", "top, eV": 0.98}]}, "notes_on_the_results": {"doubts": ["A host atom's hop limits the path, and atoms can take wrong sites well under its top. Cycles with two host atoms on wrong sites weren't tried, so the barrier is an upper bound.", "The host's atoms are arranged otherwise in the lowest pair than round the lone vacancy. The other methods take r²SCAN's choice for each, which may itself make their binding energies differ."]}, "run_times": ["r²SCAN relaxation of the perfect supercell, in our DFT code (108 atoms): 38 s on 16 vCPUs (AMD EPYC).", "r²SCAN single points at the full cutoff, on the fine mesh with a search for lower electronic states, and on the coarse mesh, in our DFT code, 9 runs (107 to 108 atoms): 38 to 80 s each on one H100.", "single points in PBEsol, RPBE, optB86b-vdW, in our DFT code, 4 runs (107 to 108 atoms): 15 to 41 s each on one H100.", "relaxations of a reference crystal or molecule in each functional, in our DFT code, 8 runs (1 to 8 atoms): 6 to 29 s each on 8 vCPUs (AMD EPYC).", "a search for forms and paths with the learned potential PET-MAD-S 1.6, which only proposes structures (107 atoms): 655 s on 8 vCPUs (AMD EPYC).", "a stretch of the search for the lowest path, which is many r²SCAN relaxations and elastic bands, in our DFT code (107 atoms): 108 s on one H100.", "a search for single sites' forms with the learned potential PET-MAD-S 1.6, which only proposes structures, 2 runs (107 to 108 atoms): 110 to 270 s each on 4 vCPUs (AMD EPYC, Intel Xeon).", "r²SCAN relaxations of one site, in our DFT code, 2 runs (107 to 108 atoms): 46 to 102 s each on 8 vCPUs (AMD EPYC, AMD EPYC 9755)."]}